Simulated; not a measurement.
{"property": "how strain changes a hop's barrier", "host": "monoclinic ZrO2", "formula": "ZrO2", "defect": "an interstitial In", "symbol": "In_i", "method": "Plane-wave PAW DFT, in a supercell of 144 sites with one k-point away from Γ, Gaussian smearing of 0.01 eV and no symmetry, at 0 K and without vibrations, dispersion or spin–orbit coupling. The starts are the lowest form and the highest saddle of the lowest path for long-range travel that a search with elastic bands had found in r²SCAN, without strain and with an older build. r²SCAN relaxed the atoms to 0.005 eV/Å without strain, and to 0.01 at each strain of the series. The saddle, to twice those forces, came from a minimum-mode search that tested its curvature and order once but not its ends, and was mostly followed by relaxations across that mode and our own Newton steps along it. HSE06 and PBEsol each moved the atoms again, without strain. Each method has its own lattice and elastic constants, and its cutoff's middle is 570 eV in r²SCAN, 510 eV in HSE06 and 510 eV in PBEsol. Each relaxed cell was searched for lower electronic states. A strained one starts from the unstrained structure and magnetic order, so another form may come lower under strain. Dipoles come from the stress less the perfect supercell's, averaged over the defect's own symmetry. Charged formation energies have Kumagai and Oba's correction, with r²SCAN's static permittivity and its slope in the strain. Their dipoles take the band edge's own slope, in place of the program's estimated offset. A barrier is a plain difference of energies.", "known_error": "This kind missed its check against measurements. The main methods missed five measured migration volumes, all small, by 93% of their mean size on average. Only one was in a host with a gap, germanium, where r²SCAN has the right sign but over twice the size. No saddle's anisotropy was checked. A migration volume can depend on the supercell's size, mostly in oxides and Ge. In r²SCAN a larger supercell changed 13 of 77 migration volumes by over 10% and 0.5 Å³, with a median of 19% among those. Ten of them were among the 32 in oxides, and two among the five in Ge.", "definitions": "Strain and stress are positive in tension. The conventional cell's a lies along x and its b in the plane of x and y, and tensors are listed as xx, yy, zz, yz, xz and xy. The elastic dipole is minus the formation energy's slope in the strain, with the atoms' chemical potentials fixed. The relaxation volume is that energy's slope in the pressure, where 1 Å³ is 6.24 meV/GPa. It's the crystal's change of volume at a fixed number of sites. An atom's listed neighbours are only its nearest, and may leave out bonds that are over about a tenth longer. A charged defect's values depend on where its electrons go, and have the Fermi level tied to the valence band's top unless they name the conduction band. Where a strain splits either edge, dipoles and slopes take its mean. The barrier is the saddle's energy over the lowest form's, which needn't lie beside it, and leaves out the defect's formation. The migration dipole is the saddle's less the mean over the lowest form's orientations, and a positive migration volume means that pressure raises the barrier. Under biaxial strain the crystal is a film on the named plane with a free face, and under uniaxial stress a bar along the named direction with free sides, both by linear elasticity.", "notes": ["Another saddle on the path lay within 0.15 eV of this one, and could become the highest under strain.", "Another path's top lay within 0.15 eV of this saddle, and could come lower under strain.", "This charge needn't be the stable one at a given Fermi level.", "Without strain, one such path runs only within one plane, or any equivalent one, and the search found none as low that spreads further."], "host_crystal": {"space_group": "P2_1/c", "a_b_c_Å": {"r²SCAN": [5.153, 5.225, 5.33], "HSE06": [5.15, 5.197, 5.323], "PBEsol": [5.128, 5.211, 5.296]}, "β_in_r²SCAN_degrees": 99.4, "volume_per_atom_Å3": {"r²SCAN": 11.8, "HSE06": 11.71, "PBEsol": 11.63}, "bulk_modulus_GPa": {"r²SCAN": 176, "HSE06": 203, "PBEsol": 170}, "elastic_constants_in_r²SCAN_GPa": {"C11": 320, "C12": 175, "C13": 88, "C15": 48, "C22": 399, "C23": 166, "C25": -6, "C33": 248, "C35": 9, "C44": 86, "C46": -10, "C55": 89, "C66": 130}, "band_gap_eV": {"r²SCAN": 4.15, "HSE06": 5.3, "PBEsol": 3.59}, "gap_under_pressure_meV_per_GPa": {"r²SCAN": 0.8, "HSE06": -3.6, "PBEsol": 6.0}}, "lowest_form": {"charge": 3, "net_spin_μB": 0, "structure_in_r²SCAN": {"point_group_within_0.1_Å": "1", "in_words": "One In lies between the sites, with 5 O at 2.03 to 2.13 Å, 1 Zr at 2.65 Å and 1 Zr at 2.82 Å. The host's other largest moves are Zr by 0.45 Å and Zr by 0.36 Å.", "nearest_atoms_Å": ["In 0.00 0.00 0.00", "O 0.99 -1.61 -0.73", "O 0.43 1.12 -1.64", "O 0.41 -0.66 1.96", "O -0.13 1.86 1.02", "O -1.86 -0.98 0.35", "Zr -1.58 0.51 2.06", "Zr 2.38 -0.02 -1.51"]}, "Bader_charges_and_volumes_in_r²SCAN": "In +1.81 e and 11.0 Å³; the perfect host's O -1.34 e and 12.7 Å³; the perfect host's Zr +2.69 e and 10.0 Å³", "elastic_dipole_eV": {"r²SCAN": [9.1, 24.9, 18.8, -0.1, -4.9, -6.6], "HSE06": [11.0, 25.2, 23.0, 0.2, -5.2, -6.5], "PBEsol": [7.3, 24.2, 16.0, -0.2, -3.9, -6.2]}, "relaxation_volume_Å3": {"r²SCAN": 14.7, "HSE06": 15.4, "PBEsol": 13.0}, "relaxation_volume_with_the_Fermi_level_at_the_conduction_band_Å3": {"r²SCAN": 15.1, "HSE06": 13.6, "PBEsol": 15.9}}, "saddle": {"charge": 3, "net_spin_μB": 0, "structure_in_r²SCAN": {"point_group_within_0.1_Å": "1", "in_words": "One In lies between the sites, with 3 O at 1.96 to 2.01 Å, 1 O at 2.31 Å and 2 Zr at 2.78 to 2.84 Å. One Zr lies between the sites, with 6 O at 1.98 to 2.27 Å and 1 In at 2.84 Å. A site of Zr, which in the perfect crystal has 7 neighbours at a mean 2.16 Å, is empty, with 2 O at 2.06 to 2.08 Å and 5 O at 2.23 to 2.54 Å from its middle. The host's other largest moves are Zr by 0.40 Å, O by 0.37 Å, O by 0.32 Å and O by 0.31 Å.", "nearest_atoms_Å": ["Zr -0.63 0.78 1.14", "In 0.32 -1.07 -0.79", "O -1.14 -1.17 0.52", "O -1.47 1.32 -0.56", "O 0.97 1.96 1.14", "O 2.20 -0.97 -1.46", "O -0.41 -0.47 -2.56", "O -1.80 2.19 1.98", "O 1.16 -0.61 1.32", "O -1.31 -0.26 2.87", "O 1.51 1.91 -1.61", "Zr 0.85 -2.00 -3.35"]}, "Bader_charges_and_volumes_in_r²SCAN": "In +1.81 e and 12.4 Å³; Zr +2.53 e and 9.8 Å³", "elastic_dipole_eV": {"r²SCAN": [20.6, 33.5, 32.4, 4.5, -2.0, -0.7], "HSE06": [23.1, 34.5, 38.4, 5.3, -3.0, -1.5], "PBEsol": [18.4, 32.7, 29.5, 3.8, -1.6, -0.3]}, "relaxation_volume_Å3": {"r²SCAN": 25.5, "HSE06": 25.5, "PBEsol": 23.8}, "relaxation_volume_with_the_Fermi_level_at_the_conduction_band_Å3": {"r²SCAN": 25.9, "HSE06": 23.8, "PBEsol": 26.7}}, "hop": {"largest_moves_between_its_ends": "In by (1.0, 2.5, 0.3) Å", "barrier_eV": {"r²SCAN": 2.18, "HSE06": 2.14, "PBEsol": 2.06}, "migration_dipole_eV": {"r²SCAN": [11.5, 8.6, 13.6, 4.5, 2.8, -0.7], "HSE06": [12.1, 9.3, 15.4, 5.3, 2.2, -1.5], "PBEsol": [11.1, 8.5, 13.5, 3.8, 2.3, -0.3]}, "migration_volume_Å3": {"r²SCAN": 10.8, "HSE06": 10.2, "PBEsol": 10.9}, "slopes_of_the_barrier": {"meV_per_%_of_biaxial_strain": {"(0 0 1)": {"r²SCAN": -54, "HSE06": -59, "PBEsol": -57}}, "meV_per_%_of_strain_under_uniaxial_stress": {"[1 0 0]": {"r²SCAN": -56, "HSE06": -52, "PBEsol": -53}}}, "classical_rates_with_an_assumed_prefactor_of_1e13_per_s": {"at_400_°C": {"log10_of_hops_per_s": {"r²SCAN": -3.3, "HSE06": -3.0, "PBEsol": -2.4}, "factor_at_1_GPa_of_pressure": {"r²SCAN": 0.31, "HSE06": 0.33, "PBEsol": 0.31}, "range_of_the_methods_in_decades": 0.9}}}, "agreement_of_the_methods": "Each of the defect's volumes and slopes has 3 methods. Of the 7 that aren't close to zero, they agree on every sign, and their range is a median 8% of the largest size.", "series_in_r²SCAN": {"hydrostatic_pressure": {"volume_change_%": [-1.5, 0.0, 1.5], "pressure_GPa": [2.44, 0.0, -2.84], "lowest_form": {"mean_distance_from_In_to_its_5_nearest_O_Å": [2.08, 2.085, 2.091]}, "saddle": {"mean_distance_from_In_to_its_3_nearest_O_Å": [1.988, 1.989, 1.991]}, "barrier_eV": [2.353, 2.181, 1.989]}, "biaxial_strain_on_(0 0 1)": {"strain_%": [-2.0, -1.0, 0.0, 1.0, 2.0], "stress_GPa": [-7.99, -4.03, 0.0, 3.92, 7.67], "volume_change_per_unit_strain": 0.99, "lowest_form": {"mean_distance_from_In_to_its_5_nearest_O_Å": [2.081, 2.082, 2.085, 2.088, 2.092]}, "saddle": {"mean_distance_from_In_to_its_3_nearest_O_Å": [1.971, 1.981, 1.989, 1.996, 2.002]}, "barrier_eV": [2.225, 2.222, 2.181, 2.119, 2.042]}, "uniaxial_stress_along_[1 0 0]": {"strain_%": [-1.0, 0.0, 1.0], "stress_GPa": [-2.08, 0.0, 2.22], "volume_change_per_unit_strain": 0.52, "lowest_form": {"mean_distance_from_In_to_its_5_nearest_O_Å": [2.084, 2.085, 2.086]}, "saddle": {"mean_distance_from_In_to_its_3_nearest_O_Å": [1.986, 1.989, 1.992]}, "barrier_eV": [2.239, 2.181, 2.121]}}, "run_times": ["r²SCAN relaxation and search for lower states of the perfect supercell, in the DFT code (144 atoms): 147 s on 8 vCPUs (AMD EPYC).", "r²SCAN relaxation and search for lower states, in the DFT code (145 atoms): 266 s on 8 vCPUs (Intel Xeon).", "r²SCAN relaxations and searches for lower states under strain of the perfect supercell, in the DFT code, 3 runs (144 atoms): 333 to 593 s each on 8 vCPUs (AMD EPYC).", "r²SCAN relaxations and searches for lower states under strain, in the DFT code (145 atoms): 1,634 s on 8 vCPUs (Intel Xeon).", "r²SCAN saddle search and search for lower states, in the DFT code (145 atoms): 1,334 s on 8 vCPUs (Intel Xeon).", "r²SCAN saddle searches and searches for lower states under strain, in the DFT code (145 atoms): 3,169 s on 8 vCPUs (Intel Xeon).", "HSE06 relaxation and search for lower states of the perfect supercell, in the DFT code (144 atoms): 37 s on one H200.", "HSE06 relaxation and search for lower states, in the DFT code (145 atoms): 31 s on one H200.", "HSE06 saddle search and search for lower states, in the DFT code (145 atoms): 36 s on one H200.", "PBEsol relaxation and search for lower states of the perfect supercell, in the DFT code (144 atoms): 89 s on 8 vCPUs (AMD EPYC).", "PBEsol relaxation and search for lower states, in the DFT code (145 atoms): 104 s on 8 vCPUs (AMD EPYC).", "PBEsol saddle search and search for lower states, in the DFT code (145 atoms): 211 s on 8 vCPUs (Intel Xeon)."]}